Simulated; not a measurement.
{"formula": "Ni3GaSn5", "space_group": "C2/m", "property": "Bader charges", "method": {"name": "r²SCAN, with Bader's analysis of the density", "program": "our DFT code", "known_error": "In our tests on over 100 crystals, our DFT code's and VASP's mean charges of an element differed by 0.01 e in the median, and by about 0.3 e at most, in perchlorates, where our DFT code's match a calculation with all the electrons."}, "notes": ["A Bader charge is not an oxidation state: in a salt it's usually smaller, and in an alloy it also counts how the atoms share the space.", "Our own script averages the atoms' charges, and gives any maximum of the density on a bond between two like atoms of a non-metal or metalloid to those atoms.", "Electrons between the atoms, as in an electride, count as an atom's unless the density has a maximum there.", "The values leave out spin–orbit coupling.", "The remaining notes are on the crystal's structure and ground state.", "r²SCAN puts grey tin, the reference for Sn, about 0.1 eV per atom too far below white tin, the metal (against the real difference in Mehl et al., arXiv:2010.07168). So a metal's formation energy can be about 0.1 eV too high for each Sn atom, as our fit to measured intermetallics also finds, with a wide scatter. That changes its energy above the hull only where elemental Sn is a competing phase."], "structure": {"cell": {"a": 10.962, "b": 8.559, "c": 9.129, "beta": 118.07}, "sites": [["Ni", "2a", 0, 0, 0], ["Ni", "2c", 0, 0, 0.5], ["Ni", "4i", 0.3163, 0, 0.3232], ["Ni", "4i", 0.3326, 0, 0.8268], ["Ga", "4i", 0.0882, 0, 0.3035], ["Sn", "4g", 0, 0.2892, 0], ["Sn", "4i", 0.2318, 0, 0.0167], ["Sn", "4i", 0.4359, 0, 0.6374], ["Sn", "8j", 0.1671, 0.2126, 0.6566]], "relaxed_in": "r²SCAN", "starting_structure": "a calculated one from the Alexandria database"}, "values": {"mean_charges_e": {"Ni": -0.62, "Ga": 0.27, "Sn": 0.32}, "mean_basin_volumes_Å3": {"Ni": 15.3, "Ga": 19.6, "Sn": 24.7}}, "ground_state": {"method": "r²SCAN", "program": "our DFT code", "energy_above_hull_meV_per_atom": 116, "magnetic_order": "none"}, "run_times": {"this_property": ["Our DFT code, r²SCAN single point with Bader charges (18 atoms, 245 k-points): 54 s on 16 vCPUs (Intel Xeon)."]}}